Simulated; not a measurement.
{"formula": "ScHf", "space_group": "Pmmn", "property": "orbital make-up of the electronic states", "method": {"name": "r²SCAN, with Löwdin's projections of the states", "program": "our DFT code", "known_error": "In our tests on 61 crystals, our DFT code and VASP agreed within 0.05 eV on a centre and 1 point on a share nine times in ten, but another choice of orbitals often changes a share by 10 to 60% of itself, and typically moves a centre by 0.1 eV, or by 0.3 for an early metal's d and 0.7 for a metal's p."}, "notes": ["Our DFT code projects the states on free atoms' orbitals, made orthogonal by Löwdin's method, and our own script averages over energy, so counts and shares are approximate.", "A shell's centre is the mean energy of the middle 80% of its filled states, over all its element's atoms, and its marks are the means around their 10% and 90% points. Its count includes its share of the bonds, so a formally empty shell has one too.", "Energies are from the Fermi level, and states are counted down to −17 eV. A shell may have gaps between its marks, so its centre is a mean and needn't be a level. Weight in a distant band can pull a mark far out, and the centre too.", "Densities of states are of both spins, and are converged to about 5%, except beside narrow peaks and in dips. Those at the Fermi level are averaged over about 0.1 eV, so beside a steep edge they take in its tail.", "The rest of the states lies in shells that aren't named, such as most elements' outer s, or in no orbital, as between the atoms. Most metals' empty p shells aren't projected on, so their neighbours' counts and shares take in part of that weight.", "The d shell of Sc is wide enough to take in part of the neighbours' states, so its weight in the filled states and at the Fermi level can be too high.", "These states are calculated without spin–orbit coupling, which would split Hf 5d."], "values": {"filled_shells": {"Sc 3d": {"electrons_per_atom": 1.8, "centre_eV": -0.96, "lower_mark_eV": -2.5, "upper_mark_eV": -0.1}, "Hf 5d": {"electrons_per_atom": 3.1, "centre_eV": -1.22, "lower_mark_eV": -2.6, "upper_mark_eV": -0.2}}, "states_at_the_fermi_level_per_eV_per_atom": 1.36, "mean_states_per_eV_per_atom_in_ranges_from_the_fermi_level": {"−1.5 to 0 eV": 1.26, "−0.3 to 0 eV": 1.59, "0 to 0.3 eV": 0.82, "0 to 1.5 eV": 1.18}, "shares_at_the_fermi_level_percent": {"Hf 5d": 45, "Sc 3d": 41, "the rest": 14}, "states_at_the_fermi_level_per_eV_per_atom_of_its_element": {"Sc 3d": 1.12, "Hf 5d": 1.23}}, "structure": {"origin_choice": 2, "cell": {"a": 3.228, "b": 5.042, "c": 5.713}, "sites": [["Sc", "2a", 0.25, 0.25, 0.0927], ["Hf", "2b", 0.25, 0.75, 0.4207]], "relaxed_in": "r²SCAN", "starting_structure": "a calculated one from the Alexandria database"}, "ground_state": {"method": "r²SCAN", "program": "our DFT code", "energy_above_hull_meV_per_atom": 23, "magnetic_order": "none"}, "notes_on_the_results": {"notes": ["Within 1.5 eV of the Fermi level the density of states, per eV and atom and averaged over about 0.1 eV, is highest (1.97) at +1.35 eV. Within 1.5 eV of the Fermi level it is lowest (0.66) at +0.25 eV."]}, "run_times": {"this_property": ["Our DFT code, r²SCAN single point with density of states (4 atoms, 462 k-points, 3,120-point k-mesh for the density of states): 39 s on 4 vCPUs (AMD EPYC)."]}}